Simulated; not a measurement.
{"formula": "BaMgBiH", "space_group": "P3m1", "property": "refractive index and optical absorption", "method": {"name": "r²SCAN with spin–orbit coupling, by independent particles, with the shift that would give HSE06's gap without the coupling, and without excitons, local fields or phonons", "program": "dft", "known_error": "In our tests it missed 15 measured gaps of compounds of Tl, Pb or Bi by 0.4 eV on average, mostly too low, and eight refractive indices were 4% too high."}, "notes": ["Each transition is smeared by 0.1 eV, which limits how well an onset is placed.", "The remaining notes are on the crystal's structure and ground state.", "Without spin–orbit coupling, the gap in r²SCAN+rVV10 of a compound of Pb, Bi or Po can be far wider than the real one, as it is in PbTe and Bi₂Te₃.", "With spin–orbit coupling a gap in r²SCAN+rVV10 is usually too narrow, so it needn't be nearer the real one than the gap without."], "caution": "Some of these results are doubtful; see the notes after them.", "values": {"refractive_index_at_long_wavelengths": 3.02, "electronic_permittivity": 9.09, "refractive_index_at_589_nm": 3.93, "refractive_index_at_589_nm_by_polarisation": {"across c": 4.11, "along c": 3.56}, "birefringence_at_long_wavelengths": 0.255, "birefringence_at_589_nm": 0.546, "abbe_number": null, "onset_of_direct_absorption_at_1_per_μm_eV": 1.85, "onset_above_band_gap_eV": 0.26, "onset_of_direct_absorption_at_10_per_μm_eV": 2.2, "direct_absorption_at_589_nm_per_μm": 8.8, "efficiency_of_an_ideal_solar_cell_0.5_μm_thick_by_direct_absorption_percent": 21.2}, "structure": {"cell": {"a": 4.815, "c": 5.253}, "sites": [["Ba", "1a", 0, 0, 0], ["Mg", "1b", "1/3", "2/3", 0.4356], ["Bi", "1c", "2/3", "1/3", 0.5464], ["H", "1b", "1/3", "2/3", 0.0745]], "relaxed_in": "r²SCAN+rVV10", "starting_structure": "a calculated one from the Alexandria database"}, "ground_state": {"method": "r²SCAN+rVV10", "program": "dft", "energy_above_hull_meV_per_atom": 0, "magnetic_order": "none"}, "notes_on_the_results": {"notes": ["Every transition is moved up by 0.12 eV, which without the coupling would make the least direct gap 2.28 eV, as in HSE06. The coupling narrows r²SCAN's least direct gap by 0.43 eV, to 1.73 eV, which the shift makes 1.85 eV. It narrows r²SCAN's band gap by 0.42 eV, and the same change turns the 2.00 eV in HSE06 into 1.58 eV.", "Some polarisation reaches 1 per μm at 1.85 eV, and at 2.11 eV all of them do, a spread of 0.26 eV. By axis, it is first reached at 1.85 eV across c and 2.11 eV along c.", "Up to 9 eV, the mean ε₂, smoothed by 0.1 eV, has a peak of 16 at 3.2 eV.", "Light of 589 nm lies above the direct gap, so the index there is the real part of a complex one, which we haven't tested and which can change fast with the wavelength. The mean index rises by 0.4004 from 656 to 486 nm, for an Abbe number of 7.3, which doesn't count, since the crystal absorbs at or near those wavelengths.", "Sunlight (AM1.5G) offers 26.1 mA/cm² above the band gap of 1.58 eV, of which a film 500 nm thick on a mirror, with no reflection at its front, absorbs 18.1 by direct transitions. With only the radiative loss of a perfect absorber with that gap, a film's efficiency would be 21.2%.", "Without the coupling, by the same functional and shift, absorption would reach 1 per μm at 2.28 eV, which is 0.28 eV above its band gap of 2.00 eV; the spread between polarisations would be 0.15 eV; the index at 589 nm would be 3.62; a film's efficiency would be 14.3%.", "HSE06's own gap with the coupling is 1.47 eV, where this spectrum takes 1.58."]}, "run_times": {"this_property": ["r²SCAN single point, 2 runs (4 atoms): 3 s (5×5×5 k-mesh) and 4 s (448 k-points) on 4 vCPUs (AMD EPYC).", "r²SCAN single point with band energies, 2 runs (4 atoms, 5×5×5 k-mesh): 3 s (bands at 6 k-points) and 5 s (bands at 75 k-points) on 4 vCPUs (AMD EPYC).", "HSE06 single point with band energies (4 atoms, 5×5×5 k-mesh, bands at 5 k-points): 13 s on 16 vCPUs (AMD EPYC).", "r²SCAN+SOC single point with band energies (4 atoms, 5×5×5 k-mesh, with a search for the band edges over many further k-points): 5 s on 16 vCPUs (AMD EPYC).", "r²SCAN+SOC single point with independent-particle optics (4 atoms, 243 k-points, 30,375-point k-mesh for the optics, 86 bands): 5.9 min on 16 vCPUs (Intel Xeon).", "r²SCAN single point with independent-particle optics (4 atoms, 243 k-points, 30,375-point k-mesh for the optics, 43 bands): 70 s on 16 vCPUs (AMD EPYC).", "r²SCAN single point with independent-particle optics (4 atoms, 180 k-points, 43 bands, k·p interpolation between the k-points): 12 s on 4 vCPUs (AMD EPYC).", "Together these used 2.0 vCPU-hours."]}}